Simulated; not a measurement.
{"formula": "CaSnF6", "space_group": "R-3", "property": "point defect", "of": {"defect": "Sn on Ca's site"}, "method": {"name": "HSE06 supercell at one k-point, with the atoms held where r²SCAN left them after a search in PBEsol, and corrected for its size", "program": "VASP 6.6.1, with our DFT code for the band gap and the permittivities, and pydefect 0.10.1 for the correction"}, "notes": ["Charges from +2 to 0 were calculated, in a supercell of 48 atoms whose images lie 10.0 Å apart. There, at one mean-value k-point, away from Γ, VASP relaxed ten defect structures with PBEsol, and then, with r²SCAN, the best at each charge that the defect held. A relaxation stops, often at its first step in the second functional, once it is predicted to gain under 4 meV more in the first or 8 meV in the second, and that gain is counted. One that runs out of steps may have up to 50 meV left. The size correction (after Kumagai and Oba) uses a static permittivity of 4.6 to 4.9 by axis.", "VASP then ran HSE06 on three of the defect's structures and on the perfect cell, with the atoms held. Those are the states that were stable in r²SCAN or might become so, and the hybrid hasn't tested any other charge. The valence-band top is the perfect cell's highest level, moved by r²SCAN's step from its k-point to the true top, and the gap of 8.1 eV is HSE06's by our DFT code. These values leave out spin–orbit coupling, which hardly changes the ground state's gap.", "Only the nearest neighbours are listed, so longer bonds may be left out.", "The remaining notes are on the crystal's structure and ground state.", "The gap of a halide in r²SCAN is typically 25 to 35% too narrow, by our tests."], "caution": "Some of these results are doubtful; see the notes after them.", "values": {"host_band_gap_eV": 8.15, "stable_charges": [2, 0], "further_charges_may_be_stable": true, "transition_levels": [{"charges": "+2/0", "above_valence_band_eV": 4.38, "below_conduction_band_eV": 3.77}]}, "structure": {"cell": {"a": 5.678, "c": 14.707}, "sites": [["Ca", "3a", 0, 0, 0], ["Sn", "3b", 0, 0, 0.5], ["F", "18f", 0.0237, 0.4214, 0.2442]], "relaxed_in": "r²SCAN", "starting_structure": "a calculated one from the Materials Project"}, "ground_state": {"method": "r²SCAN", "program": "our DFT code", "energy_above_hull_meV_per_atom": 0, "magnetic_order": "none"}, "notes_on_the_results": {"notes": ["As the Fermi level rises through the gap, the defect's charge goes from +2 to 0. (+2/0) lies 4.38 eV above the valence-band top and 3.77 eV below the conduction-band bottom. It takes more than one electron at once (negative U), and there the charge +1 lies 0.25 eV higher. No negative state was found to be stable in the gap.", "Counting from the valence-band top, the study from r²SCAN's energies, in the same gap, has (+2/0) at 4.43 eV.", "At a charge of +2, it has 6 F at 1.98 Å, where Ca had 6 F at 2.25 Å. At a charge of 0, it has 6 F at 2.36 Å, where Ca had 6 F at 2.25 Å.", "No run was made at a negative charge, since the search stops where PBEsol shows no level of the defect's own for more electrons, so such a state isn't ruled out.", "HSE06 often makes so wide a gap too narrow, by a few tenths of an eV or, in the widest, by over 2 eV, so levels may lie further from one edge or both than is given, and one just inside the true gap may be missed."], "on_the_method": {"known_error": "This sort of defect wasn't checked systematically, but donors' levels deeper than 0.1 eV were 0.3 eV from measured ones on average, and anion vacancies' 0.5 eV."}}, "run_times": {"this_property": ["Our DFT code, r²SCAN single point (8 atoms, 4×4×4 k-mesh): 5 s on 4 vCPUs (AMD EPYC).", "Our DFT code, HSE06 single point (8 atoms, 50 k-points): 15 s on 16 vCPUs (AMD EPYC).", "Our DFT code, r²SCAN single point with band energies (8 atoms, 5×5×5 k-mesh, bands at 4 k-points): 6 s on 4 vCPUs (AMD EPYC).", "Our DFT code, r²SCAN DFPT Γ-point phonons, permittivity and Born charges with their ground state (8 atoms, 4×4×4 k-mesh, further k-points of its own for the field's response): 10 s on 16 vCPUs (AMD EPYC).", "pydefect, finite-size charge corrections, 10 runs: 2 to 3 s each on 4 vCPUs (AMD EPYC), summing to 25 s.", "Its runs, timed or not, include those on the perfect crystal, and the semilocal search for the defect's structures."]}}